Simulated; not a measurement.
{"reaction": "[Sn(OiPr)2]2 → 2 Sn(OiPr)2", "what": "Splitting the dimer of diisopropoxotin, in the gas", "ligands": {"OiPr": "isopropoxo"}, "about": "Each species is calculated as one uncharged molecule in vacuum, in its lowest form found, whatever its form in a real solid, liquid or vapour. Molecules are chosen to fill series, and some have never been made.", "series": ["Splitting the dimer of M(OiPr)2, in the gas", "Splitting the dimer of SnZ2, in the gas"], "method": {"program": "The DFT code, in Gaussian basis sets, with all electrons and scalar relativity (X2C).", "structures": "Shapes, conformers and spins were searched with the learned potential OrbMol-v2. The lowest few of each spin were then relaxed in PBE0-D3(BJ), which also gave the harmonic vibrations. That used x2c-TZVPPall on C and H, and the energies' basis on other atoms.", "energies": "Single points on those structures, each with a search for lower electronic states, in x2c-TZVPPall (quadruple zeta from K on) with added diffuse functions, and with no counterpoise correction. Open shells are unrestricted, and so is a singlet where that lowers it. Each species has the spin that is lowest in ωB97M-V, which is the main method. ωB97M(2) is a double hybrid.", "thermal_terms": "An ideal gas at 1 bar, of rigid rotors with PBE0-D3(BJ)'s unscaled harmonic vibrations. The entropy of modes under about 100 cm⁻¹ is damped by Grimme's formula. Only one conformer counts, so entropies and free energies of floppy molecules are rough. All the methods share these terms, and the spin–orbit shift.", "charges_and_bond_orders": "Intrinsic charges and spin populations come from the DFT code's own form of intrinsic atomic orbitals, and bond orders are Wiberg–Mayer indices in similar orbitals.", "spin_orbit_coupling": "Its shift is that of self-consistent two-component PBE0, in a triple-zeta basis with spin–orbit core potentials on heavy atoms. A light degenerate radical has its first-order lowering instead, and a free F, Cl or Br atom has its hydride's shift plus that lowering (an atom's from the DFT code's built-in PBE atom)."}, "check_against_measurements": "This reaction counts as unchecked, as the check had too few cases like it. On 20 measured enthalpies of splitting dimers (halides of Li, Na, K, Al, Ga, In, Sn and Fe, and Al2Me6), ωB97M-V is off by a mean of 5 kJ/mol (3.1%), and passes the marks that were set beforehand.", "check_of_the_search": "Of 139 random reactions that were searched again, with 2.5 times the effort and other random starts, 0 of 263 species and 2 of 32 saddles came out over 4 kJ/mol lower. The largest fall in a barrier was 41 kJ/mol (13%). The reaction enthalpies moved by a mean of 0.1 kJ/mol (0.04%). That leaves out 1 whose repeat hadn't ended.", "products_less_reactants": {"enthalpy_at_298_K_kJ_per_mol": {"ωB97M-V": 178.5, "PBE0-D3(BJ)": 163.1, "r²SCAN-D4": 164.1, "ωB97M(2)": 168.8}, "agreement": "The 4 values agree on its sign. They span 15 kJ/mol, or 9% of ωB97M-V's.", "its_parts_kJ_per_mol": {"ωB97M-V electronic energy": 184.4, "spin–orbit shift": -0.5, "PBE0-D3(BJ) zero-point energy": -5.5, "heating to 298 K": 0.1}, "PBE0-D3(BJ)_entropy_at_298_K_J_per_mol_K": 235, "ωB97M-V_Gibbs_energy_at_1_bar_kJ_per_mol": {"298 K": 108, "500 K": 60, "700 K": 14}, "D3(BJ)_dispersion's_part_of_PBE0's_value_kJ_per_mol": 43.1}, "ceilings_on_the_rate": {"method": "A rough ceiling, as no path was searched: the equilibrium constant, times the rate at which the two products would rejoin if every collision of hard spheres 5 Å across did so, and at most kT/h. A barrier to rejoining, a change of spin or the need to line up makes the real rate lower, perhaps by powers of ten. It's the forward rate alone, in the high-pressure limit, so a small molecule at a reactor's pressure can be far slower, and a surface far faster. The rates aren't checked against measurements, and an error of 10 kJ/mol changes one 8-fold at 300 °C. The methods share their entropies, whose error can be tenfold too, and isn't in the spread.", "200 °C": {"log10_of_the_rate_per_s": {"ωB97M-V": 1.9, "PBE0-D3(BJ)": 3.6, "r²SCAN-D4": 3.5, "ωB97M(2)": 2.9}, "spread_across_methods_in_powers_of_ten": 1.7, "in_ωB97M-V": {"set_by": "the products' parting", "ΔH_kJ_per_mol": 176, "log10_of_the_prefactor_of_exp(−ΔH/RT)_per_s": 21.3}}, "300 °C": {"log10_of_the_rate_per_s": {"ωB97M-V": 5.3, "PBE0-D3(BJ)": 6.7, "r²SCAN-D4": 6.6, "ωB97M(2)": 6.1}, "spread_across_methods_in_powers_of_ten": 1.4, "in_ωB97M-V": {"set_by": "the products' parting", "ΔH_kJ_per_mol": 174, "log10_of_the_prefactor_of_exp(−ΔH/RT)_per_s": 21.1}}, "400 °C": {"log10_of_the_rate_per_s": {"ωB97M-V": 7.6, "PBE0-D3(BJ)": 8.8, "r²SCAN-D4": 8.7, "ωB97M(2)": 8.4}, "spread_across_methods_in_powers_of_ten": 1.2, "in_ωB97M-V": {"set_by": "the products' parting", "ΔH_kJ_per_mol": 172, "log10_of_the_prefactor_of_exp(−ΔH/RT)_per_s": 21.0}}}, "species": [{"species": "[Sn(OiPr)2]2", "name": "diisopropoxotin dimer", "formula": "C12H28O4Sn2", "spin": "singlet", "starts_relaxed": {"by the learned potential": 80, "by DFT, until clearly higher": 3}, "in_PBE0-D3(BJ)": {"bonds_to_the_centre": [{"ligand": "OiPr", "count": 2, "binds": "bridging", "distances_Å": {"Sn–O": [2.164, 2.182]}, "sum_of_those_bonds'_orders": 0.93, "ligand's_intrinsic_charge_e": -0.41}, {"ligand": "OiPr", "count": 2, "distances_Å": {"Sn–O": 1.993}, "bond_order": 0.77, "relaxed_force_constant_N_per_m": 257, "ligand's_intrinsic_charge_e": -0.51}], "angles_degrees": {"O–Sn–O": [72, 96]}, "distance_between_the_centres_Å": 3.524, "bond_order_between_the_centres": 0.05, "centre's_charge_e": {"intrinsic": 0.92, "Bader": 1.37}, "dipole_moment_D": 0.0, "highest_filled_level_eV": -6.5, "orbital_gap_eV": 5.41, "zero_point_energy_kJ_per_mol": 1030.1, "entropy_at_298_K_J_per_mol_K": 719, "strongest_harmonic_infrared_bands_[cm⁻¹,km/mol]": [[563, 200], [987, 190], [1010, 199], [1152, 223], [1164, 233]], "atoms_Å": "Sn 0.000 0.000 0.000; C -3.192 -0.802 2.762; C -1.678 -0.786 2.685; C -1.112 0.564 3.072; O -1.251 -1.143 1.374; H -3.526 -0.582 3.778; H -3.593 -1.776 2.476; H -3.613 -0.053 2.089; H -1.283 -1.537 3.383; H -1.394 0.815 4.096; H -1.509 1.346 2.418; H -0.023 0.569 3.009; C 2.042 -1.692 2.928; C 2.223 -1.599 1.423; C 3.687 -1.707 1.038; O 1.716 -0.379 0.939; H 2.464 -2.621 3.318; H 0.985 -1.662 3.194; H 2.544 -0.853 3.415; H 1.685 -2.443 0.963; H 3.805 -1.643 -0.044; H 4.249 -0.886 1.490; H 4.116 -2.652 1.379; Sn -1.502 -3.136 0.570; C 1.690 -2.337 -2.192; C 0.176 -2.352 -2.115; C -0.391 -3.702 -2.501; O -0.251 -1.993 -0.805; H 2.024 -2.558 -3.208; H 2.092 -1.363 -1.906; H 2.111 -3.086 -1.518; H -0.219 -1.601 -2.813; H -0.109 -3.954 -3.525; H 0.006 -4.484 -1.846; H -1.480 -3.706 -2.437; C -3.545 -1.447 -2.357; C -3.726 -1.537 -0.852; C -5.190 -1.430 -0.467; O -3.219 -2.756 -0.367; H -3.966 -0.518 -2.748; H -2.488 -1.477 -2.623; H -4.047 -2.286 -2.844; H -3.188 -0.693 -0.393; H -5.308 -1.493 0.615; H -5.752 -2.250 -0.918; H -5.619 -0.485 -0.809"}}, {"species": "Sn(OiPr)2", "name": "diisopropoxotin", "formula": "C6H14O2Sn", "spin": "singlet", "spins_tried": ["singlet", "triplet"], "starts_relaxed": {"by the learned potential": 38, "by DFT, until clearly higher": 6}, "in_PBE0-D3(BJ)": {"bonds_to_the_centre": [{"ligand": "OiPr", "count": 1, "distances_Å": {"Sn–O": 1.986}, "bond_order": 0.81, "relaxed_force_constant_N_per_m": 282, "ligand's_intrinsic_charge_e": -0.48}, {"ligand": "OiPr", "count": 1, "distances_Å": {"Sn–O": 1.965}, "bond_order": 0.88, "relaxed_force_constant_N_per_m": 305, "ligand's_intrinsic_charge_e": -0.46}], "angles_degrees": {"O–Sn–O": [94]}, "centre's_charge_e": {"intrinsic": 0.94, "Bader": 1.3}, "dipole_moment_D": 1.75, "highest_filled_level_eV": -7.19, "orbital_gap_eV": 5.26, "zero_point_energy_kJ_per_mol": 512.3, "entropy_at_298_K_J_per_mol_K": 477, "strongest_harmonic_infrared_bands_[cm⁻¹,km/mol]": [[1002, 161], [1014, 92], [1151, 185], [1161, 116], [3128, 149]], "atoms_Å": "Sn 0.000 0.000 0.000; C 3.517 1.953 -0.086; C 2.357 1.687 0.855; C 2.777 1.789 2.309; O 1.849 0.395 0.609; H 4.299 1.207 0.071; H 3.190 1.888 -1.126; H 3.941 2.945 0.082; H 1.582 2.450 0.668; H 1.926 1.606 2.969; H 3.182 2.778 2.534; H 3.542 1.041 2.527; C 1.029 -4.049 0.764; C 1.440 -2.668 0.295; C 2.361 -2.726 -0.909; O 0.263 -1.947 -0.031; H 1.904 -4.638 1.050; H 0.501 -4.575 -0.035; H 0.363 -3.978 1.624; H 1.971 -2.156 1.107; H 1.848 -3.194 -1.752; H 3.259 -3.306 -0.684; H 2.672 -1.720 -1.198"}}], "notes_on_the_results": {"remarks": ["The dimer is bridged by 2 OiPr."]}, "run_times": ["search over shapes, conformers and spins, with the learned potential OrbMol-v2, 2 runs (23 to 46 atoms): 188 to 859 s each on 4 vCPUs (AMD EPYC).", "PBE0-D3(BJ) relaxations and vibrations, in the DFT code (46 atoms): 966 s on 32 vCPUs (AMD EPYC).", "single points in four functionals, with PBE0's charges and bond orders, in the DFT code (46 atoms): 315 s on 32 vCPUs (AMD EPYC).", "PBE0-D3(BJ) relaxations and vibrations, in the DFT code (23 atoms): 715 s on 8 vCPUs (AMD EPYC).", "single points in four functionals, with PBE0's charges and bond orders, in the DFT code (23 atoms): 156 s on 8 vCPUs (AMD EPYC).", "PBE0 single points without and with spin–orbit coupling, in the DFT code (46 atoms): 52 s on 16 vCPUs (AMD EPYC).", "PBE0 single points without and with spin–orbit coupling, in the DFT code (23 atoms): 17 s on 8 vCPUs (AMD EPYC)."]}